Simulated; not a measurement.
{"formula": "Sr2RhO3", "space_group": "Immm", "property": "refractive index and optical absorption", "method": {"name": "r²SCAN by independent particles, moved to HSE06's gap, without excitons, local fields, phonons or spin–orbit coupling", "program": "dft", "known_error": "We have no test on magnets, and in our tests on 54 other crystals with direct gaps over 1.2 eV, it missed the refractive index measured below the gap by 3% on average."}, "notes": ["The onsets share the error of HSE06's gap. In our one test on a magnet of a 4d or 5d metal HSE06's gap was about 2 eV wider than the measured one, and in 44 magnetic insulators of 3d metals it missed by 0.7 eV on average.", "The remaining notes are on the crystal's structure and ground state.", "r²SCAN can choose the wrong magnetic order, or give one to a crystal that really has none."], "caution": "Some of these results are doubtful; see the notes after them.", "structure": {"cell": {"a": 3.61, "b": 3.837, "c": 12.987}, "sites": [["Sr", "4i", 0, 0, 0.3511], ["Rh", "2a", 0, 0, 0], ["O", "2d", 0.5, 0, 0.5], ["O", "4i", 0, 0, 0.1609]], "relaxed_in": "r²SCAN", "starting_structure": "a calculated one from the Alexandria database"}, "values": {"refractive_index_at_long_wavelengths": 3.08, "electronic_permittivity": 10.8, "refractive_index_at_589_nm": 1.99, "refractive_index_at_589_nm_by_polarisation": {"along a": 2.04, "along b": 1.6, "along c": 2.31}, "birefringence_at_long_wavelengths": 2.492, "birefringence_at_589_nm": 0.705, "abbe_number": null, "onset_of_direct_absorption_at_1_per_μm_eV": 1.44, "onset_above_band_gap_eV": 0.03, "onset_of_direct_absorption_at_10_per_μm_eV": 1.7, "direct_absorption_at_589_nm_per_μm": null, "efficiency_of_an_ideal_solar_cell_0.5_μm_thick_by_direct_absorption_percent": 31.8}, "ground_state": {"method": "r²SCAN", "program": "dft", "energy_above_hull_meV_per_atom": 14, "magnetic_order": "antiferromagnetic"}, "notes_on_the_results": {"notes": ["Every transition is moved up by 1.20 eV, which makes the least direct gap 1.41 eV, as in HSE06. That is also its band gap.", "The transition across r²SCAN's least direct gap is forbidden or nearly so: its Kane energy 2|p|²/m is under 0.01 eV. The first transition at that point whose mean Kane energy is 1 eV or more lies 0.38 eV higher.", "Some polarisation reaches 1 per μm at 1.43 eV, and at 2.07 eV all of them do, a spread of 0.64 eV. By axis, it is first reached at 1.43 eV along a, 1.44 eV along b and 2.07 eV along c.", "Up to 8 eV, the mean ε₂, smoothed by 0.1 eV, has peaks of 48 at 1.8 eV, 2.6 at 4.0 eV, 3.3 at 5.6 eV and 6.9 at 7.5 eV.", "Light of 589 nm lies above the direct gap, so the index there is the real part of a complex one, which we haven't tested and which can change fast with the wavelength. The mean index doesn't rise from 656 nm to 486, where it is 3.46 and 1.59, so it has no Abbe number.", "The mean indices, the absorption, its onsets and the efficiency are from n and k averaged over the three principal polarisations, whose permittivities are the eigenvalues of the complex tensor. The electronic permittivity is the mean of those eigenvalues in the static limit, and so needn't be the mean index squared. At 589 nm the three polarisations have indices of 1.60, 2.04 and 2.31, and coefficients 4πk/λ of 169, 0.86 and 1.2 per μm. Where the polarisations differ much, a real film or powder can be far from their mean, depending on its grains' size and orientation. For the first polarisation, ε₁ is negative, and a flat face would reflect 91% of the light, so the coefficient says how fast light dies away inside the crystal, and not how much of a beam is absorbed. No mean absorption is given at that wavelength, since at least one polarisation both absorbs and has a negative ε₁, with a reflectance of over 90%, so its coefficient is no fair measure of its absorption. Strong transitions at lower photon energies push at least one polarisation's ε₁ near or below zero there. Local fields and those transitions' lifetimes would move and weaken that resonance, so the values at this wavelength are only rough.", "Sunlight (AM1.5G) offers 32.3 mA/cm² above the band gap of 1.41 eV, of which a film 500 nm thick on a mirror, with no reflection at its front, absorbs 31.0. With only the radiative loss of a perfect absorber with that gap, a film's efficiency would be 31.8%. That is as uncertain as the absorption near the edge.", "Part of the solar current comes from photon energies at which a polarisation has a negative ε₁, and a flat face would reflect over 90% of its light. Leaving those k out would lower the efficiency from 31.8 to 26.5%.", "The shift exceeds the gap that it corrects, so the strength of the absorption near the edge is uncertain. Where that absorption is strong, the index is uncertain too, even at long wavelengths. In a magnet one shift for all transitions is crude, and those within an ion's own shell, which colour many such crystals, are missing. Its magnetic order, with its orbitals, has less symmetry than the given structure, and so adds to any difference between polarisations. Domains, or warmth, would average that part out.", "HSE06 can hold up moments and open a false gap in a compound of a 4d or 5d metal that is really a metal, as many ruthenates and molybdates are.", "The remaining notes are on the crystal's structure and ground state.", "In its magnetic order, a distortion shifts atoms by up to 0.02 Å, which is averaged out in the structure that is given.", "Without a U, the gap in r²SCAN of a compound with moments on an open d shell can be several times too narrow.", "The ground state leaves out spin–orbit coupling, which is strong on Rh, and can change or remove the moments, and with them the order and any gap."]}, "run_times": {"this_property": ["HSE06 single point with band energies (24 atoms, 24 k-points, bands at 8 k-points, spin-polarised): 89 s on 16 vCPUs (AMD EPYC).", "PBEsol+U single point, 2 runs (24 atoms, 12 k-points, spin-polarised): 16 to 18 s each on 4 vCPUs (AMD EPYC).", "PBEsol+U search for the lowest filling of the orbitals (24 atoms, 12 k-points, spin-polarised, light settings): 8.3 min on 4 vCPUs (AMD EPYC).", "HSE06 single point with band energies (24 atoms, 24 k-points, bands at 8 k-points, spin-polarised): 9.6 min on 16 vCPUs (AMD EPYC).", "r²SCAN single point with independent-particle optics (24 atoms, 120 k-points, 60-point k-mesh for the optics, 246 bands, k·p interpolation between the k-points, spin-polarised): 2.2 min on 16 vCPUs (AMD EPYC).", "r²SCAN single point with independent-particle optics (24 atoms, 120 k-points, 1 k-point for the optics, 88 empty bands, spin-polarised): 36 s on 16 vCPUs (AMD EPYC).", "Together these used 4.3 vCPU-hours."]}}